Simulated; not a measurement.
{"what": "The least recoil energy that knocks H off a surface, as in sputtering and in the ion step of plasma atomic layer etching", "surface": "GaN(0001), with H on three in four of the top Ga atoms", "kick": "It's given to the H atom, along the outward normal.", "series": "Other records change the material, its ending, the modifier, its coverage, the kicked atoms or the angle.", "method": "Born–Oppenheimer molecular dynamics in plane-wave PAW DFT, with r²SCAN in VASP, a cutoff of 400 eV and no dipole correction. It has Γ alone, Gaussian smearing of 0.08 eV, whose free energy it follows, and the PAW files Ga_d, H and N.", "search": "The kicked atoms are given one common velocity, and the rest start still, at 0 K. Velocity Verlet moves them on VASP's forces, with no thermostat and a time step that keeps each move under about 0.1 Å. As bonds stretch, the electrons are solved again from spin-polarised starts, and a lower state is taken. A trial near the threshold then goes back to about where that state became the lower. The energy that it still gains is added to the outward motion of the kicked atoms and their ligands. A trial ends once the leading atom has turned back, or has come clear, with whatever it carries, by 2.5 Å more than the covalent radii's sum and at least 4 Å, or by 0.8 Å less once it's over the whole slab and pulled by under 0.2 eV/Å. One that does neither in 1.6 ps or 700 steps, or that nears the slab's next image, counts as not leaving. One that is clear counts as leaving if it has energy to spare. That is its kinetic energy along the normal, less the binding that remains and the numerical drift of the total energy, of which a hot molecule, or one with atoms that weren't kicked, is charged only its rise's share. The binding comes from the slab and the fragment calculated apart, each neutral and as it stands. Kicks are tried until one that takes it off and one that doesn't lie within 6%. That assumes that a stronger kick never does less, which can fail where the atom runs into others or can take them with it. Where that seemed likely, a weaker kick was tried too.", "limits": "This is one site and one direction, and counts only the first flight. What leaves is taken to be neutral, and the electrons stay in their lowest state that was found. Their total spin is free to change, which a real flight may be too quick for, and would then cost more. There are no vibrations, which would spread the threshold, and no spin–orbit coupling, which would lower it for a heavy open-shell atom. It isn't the ion energy at which sputtering begins, since an ion passes on only part of its energy, and that has to be turned outwards.", "check_against_measurements": "Three thresholds in r²SCAN were checked against electron-beam damage. A threshold's largest part is the energy to free an atom, which was checked by 24 elements' cohesive energies, without zero-point or spin–orbit terms. In r²SCAN those are a mean of 0.36 eV (6%) off, and the differences between elements 0.51 eV (25%), of which 94% have the right sign. The three thresholds meet the marks that were set beforehand, and those differences miss theirs, of 20%. Neither check has a surface of this sort, so it's unchecked.", "slab": "Ga₄₈H₁₈N₄₈, over 105 Å². The slab was cut from the bulk crystal, with 4 bilayers, and H on three in four of the back's N atoms, which fills its bands. The lowest 2 bilayers and those H are held. The slab is undoped, so the field of the crystal's spontaneous polarisation isn't screened by carriers. Its lattice is r²SCAN+rVV10's, from our DFT code. Its free atoms were relaxed in r²SCAN in VASP, to a largest force of 0.03 eV/Å.", "threshold_in_r²SCAN": {"eV": 3.55, "between_eV": [3.441, 3.63], "found": "where the spare energy vanishes, by interpolation", "the_H_leaves_just_above_it_as": "H", "ratio_to_the_frozen_removal_energy": 1.01}, "the_kicked_atoms": {"about": "In r²SCAN, before the kick. Bonds are judged by distance, up to 1.25 times the covalent radii's sum, but none is counted between a compound's cations, and only one for an H on a non-metal. Bader's charges scatter by about 0.1 e between like atoms.", "kicked_mass_Da": 1.0, "depth_of_the_H_under_the_highest_atom_Å": 0.0, "bonds_to_the_rest_Å": {"H–Ga": [1.55]}, "Bader_charges_e": {"the_kicked_H": -0.36, "mean_of_the_atoms_that_hold_it": {"Ga": 1.43}}, "the_slab's_gap_on_these_k_points_eV": 2.7}, "frozen_removal_energy": {"about": "The energy to take the kicked atoms far away with every atom frozen, theirs and the slab's, as single points on the r²SCAN structure. The slab and the free atoms are each neutral, and each the lowest that a few starting spins led to. The other methods start from r²SCAN's electronic states, and only rVV10 has long-range dispersion. Nothing relaxes, so it's more than a desorption energy.", "eV": {"r²SCAN": 3.52, "r²SCAN+rVV10": 3.54, "PBEsol": 3.52, "RPBE": 3.31, "HSE06": 3.5}, "the_methods": "agree that it costs energy", "spread_eV": 0.23, "spread_%_of_r²SCAN's": 6.6, "moments_in_r²SCAN_μB": {"free H": 1, "the slab that is left": 1.0}}, "trials_in_r²SCAN": [{"kick_eV": 3.441, "outcome": "H comes clear, but would fall back", "after_fs": 30, "steps_calculated": 36, "highest_rise_Å": 2.45, "kinetic_energy_along_the_normal_eV": 0.02, "binding_that_remains_eV": 0.1, "spare_eV": -0.11, "gained_by_changes_of_spin_state_eV": 0.01, "drift_of_the_total_energy_%_of_the_kick": 0.8}, {"kick_eV": 3.63, "outcome": "H leaves", "after_fs": 20, "steps_calculated": 32, "highest_rise_Å": 2.45, "kinetic_energy_along_the_normal_eV": 0.21, "binding_that_remains_eV": 0.09, "spare_eV": 0.09, "gained_by_changes_of_spin_state_eV": 0.02, "drift_of_the_total_energy_%_of_the_kick": 0.8}, {"kick_eV": 5.232, "outcome": "H leaves", "after_fs": 10, "steps_calculated": 31, "highest_rise_Å": 2.41, "kinetic_energy_along_the_normal_eV": 1.83, "binding_that_remains_eV": 0.1, "spare_eV": 1.7, "gained_by_changes_of_spin_state_eV": 0.02, "drift_of_the_total_energy_%_of_the_kick": 0.5}], "the_slowest_flight_that_left": {"about": "In r²SCAN, after the kick of 3.63 eV. The rise, the kinetic energy and the pull are along the normal, for the centre of mass of the kicked atoms with any ligands that hung on them, less any that have broken away. Their moment is that within the PAW spheres, which hold only part of it.", "columns": ["fs", "rise_Å", "kinetic_energy_eV", "the_cell's_potential_energy_eV", "pull_back_eV_per_Å", "moment_μB"], "rows": [[2.15, 0.53, 2.61, 1.04, 2.7, 0.0], [4.93, 1.06, 1.28, 2.37, 2.24, 0.0], [9.04, 1.58, 0.58, 3.06, 0.79, 0.31], [13.83, 2.02, 0.33, 3.31, 0.39, 0.34]], "hardest_pull_eV_per_Å": 2.7, "at_a_rise_of_Å": 0.53, "as_H_comes_clear": {"angle_from_the_normal_deg": 2, "kinetic_energy_of_its_sideways_motion_eV": 0.0, "kinetic_energy_of_the_slab_eV": 0.01, "largest_move_of_an_atom_of_the_slab_Å": 0.03}}, "least_energy_of_a_particle_that_could_give_the_kick": {"about": "By the kinematics of one elastic head-on collision, from the r²SCAN threshold. They hold only for one direct hit from behind the atom, as by an electron that has crossed a thin foil, and aren't thresholds for a plasma's ions.", "an_ion_eV": {"He": 5.52, "Ne": 19.6, "Ar": 36.9, "Kr": 75.5, "Xe": 117.0}, "an_electron_keV": 1.63}, "tests_of_the_method": {"The frozen removal energy in r²SCAN on a shifted 2×2 mesh": {"eV": 3.55, "difference_eV": 0.02, "difference_%": 0.7}}, "structure": {"about": "In Å, with atoms counted from 0.", "cell": [[11.006, 0.0, 0.0], [-5.503, 9.531, 0.0], [0.0, 0.0, 25.0]], "symbols": ["N", "N", "N", "N", "N", "N", "N", "N", "N", "N", "N", "N", "Ga", "Ga", "Ga", "Ga", "Ga", "Ga", "Ga", "Ga", "Ga", "Ga", "Ga", "Ga", "N", "N", "N", "N", "N", "N", "N", "N", "N", "N", "N", "N", "Ga", "Ga", "Ga", "Ga", "Ga", "Ga", "Ga", "Ga", "Ga", "Ga", "Ga", "Ga", "N", "N", "N", "N", "N", "N", "N", "N", "N", "N", "N", "N", "Ga", "Ga", "Ga", "Ga", "Ga", "Ga", "Ga", "Ga", "Ga", "Ga", "Ga", "Ga", "N", "N", "N", "N", "N", "N", "N", "N", "N", "N", "N", "N", "Ga", "Ga", "Ga", "Ga", "Ga", "Ga", "Ga", "Ga", "Ga", "Ga", "Ga", "Ga", "H", "H", "H", "H", "H", "H", "H", "H", "H", "H", "H", "H", "H", "H", "H", "H", "H", "H"], "positions": [[-0.917, 4.766, 2.953], [-0.921, 7.943, 3.02], [-3.667, 9.528, 3.02], [1.836, 3.18, 3.02], [1.836, 6.351, 3.02], [4.586, 1.588, 2.953], [4.582, 4.766, 3.02], [4.586, 7.943, 2.953], [7.339, 0.003, 3.02], [7.339, 3.174, 3.02], [-3.667, 6.357, 3.02], [10.085, 1.588, 3.02], [-1.795, 6.286, 3.603], [3.708, 0.068, 3.603], [0.917, 1.588, 3.64], [0.839, 4.766, 3.603], [0.917, 7.943, 3.64], [3.708, 3.109, 3.603], [3.708, 6.422, 3.603], [3.708, 9.463, 3.603], [6.341, 1.588, 3.603], [6.42, 4.766, 3.64], [6.341, 7.943, 3.603], [-1.795, 3.245, 3.603], [-1.834, 6.354, 5.559], [3.668, 0.0, 5.559], [0.917, 1.588, 5.559], [0.917, 4.766, 5.559], [0.917, 7.943, 5.559], [3.668, 3.177, 5.559], [3.668, 6.354, 5.559], [9.171, 0.0, 5.559], [6.42, 1.588, 5.559], [6.42, 4.766, 5.559], [-4.586, 7.943, 5.559], [-1.834, 3.177, 5.559], [-0.917, 4.766, 6.197], [-0.917, 7.943, 6.197], [1.834, 0.0, 6.197], [1.834, 3.177, 6.197], [1.834, 6.354, 6.197], [4.586, 1.588, 6.197], [4.586, 4.766, 6.197], [4.586, 7.943, 6.197], [7.337, 0.0, 6.197], [7.337, 3.177, 6.197], [-3.668, 6.354, 6.197], [-0.917, 1.588, 6.197], [-0.917, 4.765, 8.175], [-0.907, 7.943, 8.143], [1.829, 0.008, 8.143], [1.829, 3.169, 8.143], [1.829, 6.363, 8.143], [4.585, 1.588, 8.175], [4.595, 4.766, 8.143], [4.585, 7.942, 8.175], [1.83, 9.523, 8.143], [7.332, 3.185, 8.143], [7.332, 6.346, 8.143], [-0.908, 1.588, 8.143], [-1.848, 6.378, 8.785], [-1.848, 9.507, 8.785], [0.917, 1.589, 8.848], [0.945, 4.766, 8.785], [0.917, 7.943, 8.848], [3.655, 3.201, 8.785], [3.655, 6.33, 8.785], [9.158, 0.024, 8.785], [6.447, 1.589, 8.785], [6.42, 4.766, 8.848], [-4.558, 7.943, 8.785], [9.157, 3.153, 8.785], [-1.848, 6.378, 10.754], [-1.848, 9.508, 10.755], [0.917, 1.589, 10.767], [0.945, 4.766, 10.754], [0.917, 7.943, 10.767], [3.655, 3.201, 10.754], [3.655, 6.331, 10.754], [9.158, 0.024, 10.754], [6.447, 1.589, 10.754], [6.42, 4.766, 10.767], [-4.558, 7.943, 10.754], [9.158, 3.154, 10.754], [-0.917, 4.766, 11.016], [-0.896, 7.943, 11.518], [1.824, 0.019, 11.518], [1.824, 3.159, 11.518], [1.824, 6.373, 11.518], [4.586, 1.589, 11.016], [4.607, 4.766, 11.518], [4.586, 7.943, 11.016], [1.824, 9.514, 11.518], [7.326, 3.196, 11.518], [7.327, 6.336, 11.518], [-0.896, 1.589, 11.518], [-0.904, 7.943, 2.0], [1.828, 0.011, 2.0], [1.828, 3.166, 2.0], [1.828, 6.365, 2.0], [4.598, 4.766, 2.0], [1.828, 9.52, 2.0], [7.331, 3.188, 2.0], [7.331, 6.343, 2.0], [-0.904, 1.588, 2.0], [-0.927, 7.943, 13.068], [-3.664, 9.523, 13.068], [1.84, 3.186, 13.068], [1.84, 6.346, 13.068], [4.576, 4.766, 13.068], [7.341, 0.01, 13.068], [7.342, 3.169, 13.068], [-3.664, 6.363, 13.068], [10.078, 1.59, 13.068]], "held_atoms": [0, 1, 2, 3, 4, 5, 6, 7, 8, 9, 10, 11, 12, 13, 14, 15, 16, 17, 18, 19, 20, 21, 22, 23, 24, 25, 26, 27, 28, 29, 30, 31, 32, 33, 34, 35, 36, 37, 38, 39, 40, 41, 42, 43, 44, 45, 46, 47, 96, 97, 98, 99, 100, 101, 102, 103, 104], "kicked_atoms": [105], "direction_of_the_kick": [0, 0, 1], "moves_of_over_0.2_Å_by_the_end_of_the_trial_at_3.63_eV": {"H 105": [0.03, 0.0, 2.46]}}, "run_times": ["r²SCAN relaxation in VASP (114 atoms): 843 s on 32 vCPUs (AMD EPYC).", "single point in VASP (r²SCAN), 7 runs (113 to 114 atoms): 112 to 611 s each on 32 vCPUs (AMD EPYC, Intel Xeon).", "single points of a free atom or molecule in VASP, in several spin states (r²SCAN) (1 atoms): 19 s on 16 vCPUs (Intel Xeon).", "a leg of a r²SCAN trajectory in VASP, 5 runs (114 atoms): 859 to 4,903 s each on 32 vCPUs (AMD EPYC, Intel Xeon).", "single points in VASP (r²SCAN, r²SCAN+rVV10, PBEsol, RPBE), 2 runs (113 to 114 atoms): 263 to 339 s each on 32 vCPUs (AMD EPYC).", "single points of a free atom or molecule in VASP, in several spin states (r²SCAN, r²SCAN+rVV10, PBEsol, RPBE) (1 atoms): 44 s on 16 vCPUs (Intel Xeon).", "r²SCAN single point in VASP, with Bader's charges by critic2 (114 atoms): 136 s on 32 vCPUs (Intel Xeon).", "single points in VASP (r²SCAN, HSE06), 2 runs (113 to 114 atoms): 843 to 1,345 s each on 32 vCPUs (Intel Xeon).", "single points of a free atom or molecule in VASP, in several spin states (r²SCAN, HSE06) (1 atoms): 64 s on 16 vCPUs (AMD EPYC)."]}